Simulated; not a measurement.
{"formula": "ZnZrN2", "space_group": "P3m1", "property": "point defect", "of": {"defect": "Zn on N's site", "site": ["N", "1c", "2/3", "1/3", 0.1898]}, "method": {"name": "DD-RSH-CAM supercell at one k-point, with the atoms held where r²SCAN left them after a search in PBEsol, and corrected for its size", "program": "VASP 6.6.1, with our DFT code for the band gap and the permittivities, and pydefect 0.10.1 for the correction", "known_error": "This sort of defect wasn't checked systematically, but donors' levels deeper than 0.1 eV were 0.4 eV from measured ones on average, and anion vacancies' 0.2 eV."}, "notes": ["The remaining notes are on the crystal's structure and ground state.", "The gap in r²SCAN is typically 20 to 30% too narrow, by our tests."], "caution": "Some of these results are doubtful; see the notes after them.", "structure": {"cell": {"a": 3.279, "c": 5.274}, "sites": [["Zn", "1a", 0, 0, 0], ["Zr", "1b", "1/3", "2/3", 0.4479], ["N", "1a", 0, 0, 0.6332], ["N", "1c", "2/3", "1/3", 0.1898]], "relaxed_in": "r²SCAN", "starting_structure": "a calculated one from the Materials Project"}, "values": {"host_band_gap_eV": 3.39, "stable_charges": null, "transition_levels": [{"charges": "+3/+2", "above_valence_band_eV": 2.71, "below_conduction_band_eV": 0.68}, {"charges": "+2/-1", "above_valence_band_eV": null, "below_conduction_band_eV": null}, {"charges": "-1/-2", "above_valence_band_eV": 2.89, "below_conduction_band_eV": 0.5}, {"charges": "-2/-3", "above_valence_band_eV": 3.16, "below_conduction_band_eV": 0.23}]}, "ground_state": {"method": "r²SCAN", "program": "our DFT code", "energy_above_hull_meV_per_atom": 0, "magnetic_order": "none"}, "notes_on_the_results": {"notes": ["Charges from +3 to −3 were calculated, in a supercell of 72 atoms whose images lie 9.8 Å apart. There, at one mean-value k-point, away from Γ, VASP relaxed 24 defect structures with PBEsol, and then, with r²SCAN, the best at each charge that the defect held. A relaxation stops, often at its first step in the second functional, once it is predicted to gain under 4 meV more in the first or 8 meV in the second, and that gain is counted. One that runs out of steps may have up to 50 meV left. The size correction (after Kumagai and Oba) uses a static permittivity of 14 to 48 by axis. Of two sites it is on the one that is lowest at a charge of −3, by 0.51 eV in PBEsol. Its other charges were started only there, and on another site its levels may differ.", "VASP then ran DD-RSH-CAM on seven of the defect's structures and on the perfect cell, with the atoms held. Those are the states that were stable in r²SCAN or might become so, and the hybrid hasn't tested any other charge. The valence-band top is the perfect cell's highest level, moved by r²SCAN's step from its k-point to the true top, and the gap of 3.4 eV is DD-RSH-CAM's by our DFT code. DD-RSH-CAM's share of exact exchange falls from 100% at short range to 13% at long range, which is the inverse of the crystal's electronic permittivity, and is half way between at 0.3 Å. Where a band edge is made of d levels whose shell isn't full, DD-RSH-CAM's gap can be far too wide: by 1 to 3 eV in the monoxides from MnO to NiO (Liu et al., 2020, J. Phys.: Condens. Matter 32, 015502). In our tests it is 0.7 eV too wide in TiO₂, whose shell is empty, and in LiCoO₂, whose cobalt has no moment, it is 6.5 eV where HSE06 gives 4.2.", "The study in r²SCAN has these doubts. The energy at a charge of −3 turns on whether one of its orbitals shifts with a band edge from r²SCAN to HSE06, so neither that nor its levels are settled. The closed shell at a charge of +1 came out unstable beside a stable open one, from whose structure it wasn't started. So a lower form or spin of it may have been missed, and its energy and levels aren't settled. That charge may be the lowest in mid-gap, so the energy there isn't settled. Whether a charge more negative than −2 is stable isn't known, since that turns on an energy that this method can't give. The hybrid ran only on its structures, so a level beside a charge of +1 isn't settled here either.", "As the Fermi level rises through the gap, the defect's charge seems to go from +3 to +2, then −1, then −2, then −3. (+3/+2) lies 2.71 eV above the valence-band top and 0.68 eV below the conduction-band bottom. (+2/−1) isn't settled, and came out 2.75 eV above the valence-band top and 0.63 eV below the conduction-band bottom. It takes more than one electron at once, but there the charge +1 lies 0.07 eV higher and 0 lies 0.02 eV higher, so near that a negative U isn't shown. (−1/−2) lies 2.89 eV above the valence-band top and 0.50 eV below the conduction-band bottom. (−2/−3) lies 3.16 eV above the valence-band top and 0.23 eV below the conduction-band bottom.", "Counting from the valence-band top, the study from r²SCAN's energies, in HSE06's gap of 3.2 eV, has (+3/0) at 2.45 eV; (0/−1) at 2.46 eV; (−1/−2) at 2.60 eV; (−2/−3) at 2.86 eV. That puts (+3/0) 0.76 eV, (0/−1) 0.74 eV, (−1/−2) 0.60 eV and (−2/−3) 0.35 eV below HSE06's conduction-band bottom. Not all of that study's levels are settled.", "At a charge of −3, it has 3 Zn at 2.26 Å and 3 Zr at 2.59 Å, where N had 3 Zn at 2.14 Å and 3 Zr at 2.33 Å, and lies 0.6 Å off the site. At a charge of −2, with one unpaired electron and 64% of the atoms' spin on three Zr and one Zn, it has 3 Zn at 2.26 Å and 3 Zr at 2.65 Å, where N had 3 Zn at 2.14 Å and 3 Zr at 2.33 Å, and lies 0.6 Å off the site. At a charge of −1, it has 3 Zn at 2.27 Å and 3 Zr at 2.72 Å, where N had 3 Zn at 2.14 Å and 3 Zr at 2.33 Å, and lies 0.6 Å off the site. At a charge of +2, with one unpaired electron and 59% of the atoms' spin on four Zr and one Zn, it has 3 N at 2.17 to 2.20 Å and 3 Zn at 2.39 to 2.42 Å, where N had 3 Zn at 2.14 Å and 3 Zr at 2.33 Å (of which 3 Zr are now 3.56 to 3.65 Å away), and lies 1.7 Å off the site. At a charge of +3, it has 3 N at 2.15 Å and 3 Zn at 2.43 Å, where N had 3 Zn at 2.14 Å and 3 Zr at 2.33 Å (of which 3 Zr are now 3.70 Å away), and lies 1.8 Å off the site.", "That near the conduction-band bottom, and at so high a charge, (−2/−3) may not lie in the gap at all, given the error of the correction for the cell's size.", "No charge more positive than +3 was calculated, though it may reach one, so a level may be missing. Only the nearest neighbours are listed, so longer bonds may be left out.", "In r²SCAN another spin lay about as low at a charge of −1. The hybrid wasn't run with that spin, so such a charge may be more stable than it seems here."]}, "run_times": {"this_property": ["Our DFT code, r²SCAN DFPT permittivity and Born charges with their ground state (4 atoms, 240 k-points, further k-points of its own for the field's response): 8 s on 4 vCPUs (AMD EPYC 9R45).", "Our DFT code, RPA@r²SCAN dielectric matrix at one q-point with its ground state (4 atoms, 9 k-points, 441 empty bands, 150 eV screening cutoff): 3 s on 4 vCPUs (Intel Xeon).", "Our DFT code, DD-RSH-CAM single point (4 atoms, 240 k-points): 14 s on 16 vCPUs (Intel Xeon).", "Our DFT code, DD-RSH-CAM's screened stand-in single point with band energies (4 atoms, 240 k-points, bands at 2 k-points): 20 s on 16 vCPUs (AMD EPYC).", "Our DFT code, r²SCAN single point (4 atoms, 240 k-points): 5 s on 4 vCPUs (AMD EPYC).", "Our DFT code, HSE06 single point with band energies, 2 runs (4 atoms, 240 k-points): 15 s (bands at 1 k-point) and 16 s (bands at 2 k-points) on 16 vCPUs (AMD EPYC).", "Our DFT code, r²SCAN single point with band energies (4 atoms, 450 k-points, bands at 4 k-points): 5 s on 4 vCPUs (AMD EPYC).", "Our DFT code, r²SCAN DFPT Γ-point phonons, permittivity and Born charges with their ground state (4 atoms, 240 k-points, further k-points of its own for the field's response): 20 s on 4 vCPUs (AMD EPYC).", "pydefect, finite-size charge corrections, 33 runs: 2 to 4 s each on 4 vCPUs, summing to 91 s.", "Its runs, timed or not, include those on the perfect crystal, and the semilocal search for the defect's structures."]}}